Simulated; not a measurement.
{"formula": "NbVAu", "space_group": "Fmm2", "property": "magnetic ground state among collinear orders", "method": {"name": "r²SCAN", "program": "dft", "known_error": "On metals of V to Ni other than oxides and halides in our tests, it told rightly whether a magnet has a net moment or is an antiferromagnet in 82 of 96, made strong magnets' net moments 14% too large on average, and gave moments to 13 of 22 that have no magnetic order. Its competing phases and elements may have used any of our builds. Put on one zero, their energies agreed within 0.13 meV per atom in nine of ten, but about one magnetic run in fifty ended in another state."}, "notes": ["The moments are spins alone, and a site's is that within a sphere whose radius is about 0.4 of its atom's shortest bond.", "The values with spin–orbit coupling rest on a further run, with no atom moved and the spins started along c. All the others leave it out.", "Plain r²SCAN's moments in the antiferromagnetic metals that we tested were about right where the measured ones are large, but 1 to 2 μB too high where those are about 2 μB or less. Plain r²SCAN also gives moments, small or large, to many metals that have no magnetic order."], "caution": "Some of these results are doubtful; see the notes after them.", "values": {"magnetic_order": "antiferromagnetic", "kind_of_order_is_decided_in_this_method": true, "net_moment_μB_per_formula_unit": 0.0, "site_moments_μB": {"V": [1.3, -1.3]}, "with_spin_orbit": {"sizes_of_spin_moments_μB": {"V": 1.27}}, "without_it_on_the_same_k_points": {"sizes_of_spin_moments_μB": {"V": 1.29}}, "list_of_orders": [{"order": "spins opposed in all of the V–V pairs at 2.73 Å and all at 6.82 Å", "energy_meV_per_magnetic_atom": -32}, {"order": "the ground state's order (spins opposed in all of the V–V pairs at 2.73 Å and none at 6.82 Å)", "energy_meV_per_magnetic_atom": -31}, {"order": "spins opposed in all of the V–V pairs at 2.73 Å and half at 6.82 Å", "energy_meV_per_magnetic_atom": -29}, {"order": "spins opposed in half of the V–V pairs at 2.73 Å and half at 6.82 Å", "energy_meV_per_magnetic_atom": -10.4}, {"order": "no moments", "energy_meV_per_magnetic_atom": 0}]}, "structure": {"cell": {"a": 3.535, "b": 4.196, "c": 13.213}, "sites": [["Nb", "4a", 0, 0, 0], ["V", "4a", 0, 0, 0.3377], ["Au", "4a", 0, 0, 0.6763]], "relaxed_in": "r²SCAN", "starting_structure": "a calculated one from the Alexandria database"}, "ground_state": {"method": "r²SCAN", "program": "dft", "energy_above_hull_meV_per_atom": 90}, "notes_on_the_results": {"notes": ["By their coarse meshes of k-points, the list's energies can be several meV off.", "Spins are opposed in all of the V–V pairs at 2.74 Å and in none at 3.53 Å. The spins form alternating (010) layers, 2.1 Å apart. Only some starts reach its moments, and DFT often gives such a metal moments that the real one lacks, so this one's may not be real.", "This is the lowest state found from nine collinear starts. The list's distances and energies, per V, are from rougher runs with fewer k-points, on the structure relaxed from parallel spins. With the two compared states relaxed and with the full k-points, this state lies 39 meV per V below the state without moments. The order that is lowest in the list ends 2.0 meV per V above this one."]}}